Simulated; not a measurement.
{"series": "Capture at the (+1/0) level of v_Si in 4H-SiC, alone and with a neighbouring defect", "what_changes": "the neighbour", "about": "These values are gathered from the members' own records, and the series may have further members that aren't given here. A pair of members is compared in the methods that have both. The methods disagree on it if two put it in opposite orders, each by more than any stated margin, and it's otherwise too close to tell if one is within that margin. Signs are counted likewise. A percentage is null where the mean size is within the margin. Agreement between methods doesn't show that they're right.", "quantities": [{"quantity": "the level above the valence band, in eV", "methods_and_checks": ["DFT, in supercells of 120 to 224 sites, with the screened hybrid HSE06, r²SCAN with 1/ε∞ of exact exchange (DD-r²SCAN), the middle-range hybrid HISS and plain r²SCAN. Each has its own band edges and its own curves, along the line between the two charges' minima. A small v is a vacancy. HSE06's levels passed their lab check, missing 55 measured ones, mostly in Si, Ge and GaN, by 0.13 eV on average (10% of the gap), while HISS's and r²SCAN's failed it. HSE06's differences within a host missed by 0.14 eV, nearly their own mean size, its only three in oxides were about 0.4 eV too shallow, and no gate oxide or silicon nitride was checked."], "members": [{"member": "v_C–v_Si", "note": "It lies on the hexagonal site of Si and the quasi-cubic site of C. Its own record has further notes.", "HSE06": 1.04, "DD-r²SCAN": 1.25, "HISS": 1.54}, {"member": "C_Si–v_Si", "note": "It lies on the hexagonal site of Si and the hexagonal site of Si. Its own record has further notes. The search for starts, in HSE06 or r²SCAN, met a state well under its own lowest C_Si–v_Si(+1), at this charge or another, in which the host had rearranged further or another defect had formed. That state wasn't taken as a start.", "HSE06": 0.41, "DD-r²SCAN": 0.41, "HISS": 0.55, "r²SCAN": 0.03}, {"member": "O_C–v_Si", "note": "It lies on the hexagonal site of C and the quasi-cubic site of Si. Its own record has further notes.", "HSE06": 1.03, "DD-r²SCAN": 1.24, "r²SCAN": 0.62}, {"member": "v_Si–O_i", "note": "It lies on the hexagonal site of Si. Its own record has further notes. The search for starts, in HSE06 or r²SCAN, met a state well under its own lowest v_Si–O_i(+1), at this charge or another, in which the host had rearranged further or another defect had formed. That state wasn't taken as a start. The search for starts, in HSE06 or r²SCAN, met a state well under its own lowest v_Si–O_i(0), at this charge or another, in which the host had rearranged further or another defect had formed. That state wasn't taken as a start.", "DD-r²SCAN": 0.69, "HISS": 0.88, "r²SCAN": 0.24}, {"member": "F_C–v_Si", "note": "It lies on the hexagonal site of Si and the quasi-cubic site of C. Its own record has further notes.", "HSE06": 1.75, "DD-r²SCAN": 1.91, "HISS": 2.07, "r²SCAN": 1.39}, {"member": "v_Si–F_i", "note": "It lies on the hexagonal site of Si. Its own record has further notes. The search for starts, in HSE06 or r²SCAN, met a state well under its own lowest v_Si–F_i(+1), at this charge or another, in which the host had rearranged further or another defect had formed. That state wasn't taken as a start.", "HSE06": 0.28, "DD-r²SCAN": 0.29, "HISS": 0.37, "r²SCAN": 0.02}, {"member": "Mg_Si–v_Si", "note": "It lies on the quasi-cubic site of Si and the quasi-cubic site of Si. Its own record has further notes. The search for starts, in HSE06 or r²SCAN, met a state well under its own lowest Mg_Si–v_Si(0), at this charge or another, in which the host had rearranged further or another defect had formed. That state wasn't taken as a start.", "DD-r²SCAN": 0.49, "HISS": 0.56, "r²SCAN": 0.08}, {"member": "P_Si–v_Si", "note": "It lies on the hexagonal site of Si and the quasi-cubic site of Si. Its own record has further notes. The search for starts, in HSE06 or r²SCAN, met a state well under its own lowest P_Si–v_Si(+1), at this charge or another, in which the host had rearranged further or another defect had formed. That state wasn't taken as a start.", "HSE06": 0.77, "DD-r²SCAN": 0.96, "HISS": 1.19, "r²SCAN": 0.4}, {"member": "S_C–v_Si", "note": "It lies on the hexagonal site of Si and the quasi-cubic site of C. Its own record has further notes.", "HSE06": 1.33, "DD-r²SCAN": 1.54, "HISS": 1.77, "r²SCAN": 0.93}, {"member": "Cl_C–v_Si", "note": "It lies on the hexagonal site of C and the quasi-cubic site of Si. Its own record has further notes.", "HSE06": 1.49, "HISS": 1.84, "r²SCAN": 1.15}, {"member": "V_Si–v_Si", "note": "It lies on the hexagonal site of Si and the quasi-cubic site of Si. Its own record has further notes. It's outside the gap in r²SCAN. The search for starts, in HSE06 or r²SCAN, met a state well under its own lowest V_Si–v_Si(+1), at this charge or another, in which the host had rearranged further or another defect had formed. That state wasn't taken as a start. The search for starts, in HSE06 or r²SCAN, met a state well under its own lowest V_Si–v_Si(0), at this charge or another, in which the host had rearranged further or another defect had formed. That state wasn't taken as a start.", "HSE06": 0.07, "DD-r²SCAN": 0.31, "HISS": 0.11, "r²SCAN": -0.1}, {"member": "As_Si–v_Si", "note": "It lies on the hexagonal site of Si and the quasi-cubic site of Si. Its own record has further notes. The search for starts, in HSE06 or r²SCAN, met a state well under its own lowest As_Si–v_Si(+1), at this charge or another, in which the host had rearranged further or another defect had formed. That state wasn't taken as a start. The search for starts, in HSE06 or r²SCAN, met a state well under its own lowest As_Si–v_Si(0), at this charge or another, in which the host had rearranged further or another defect had formed. That state wasn't taken as a start.", "HSE06": 0.75, "DD-r²SCAN": 0.94, "HISS": 1.18, "r²SCAN": 0.38}]}, {"quantity": "the mean of the two charges' relaxation energies, in eV"}, {"quantity": "the classical barrier to capturing an electron, in eV, where the level is in the gap and the curves give one under 2.5", "methods_and_checks": ["DFT, in supercells of 120 to 224 sites, with the screened hybrid HSE06, r²SCAN with 1/ε∞ of exact exchange (DD-r²SCAN), the middle-range hybrid HISS and plain r²SCAN. Each has its own band edges and its own curves, along the line between the two charges' minima. A small v is a vacancy. These missed their lab check: half of 16 in HSE06 were 0.12 to 2.3 eV where the measured activation energy is under 0.09, so a high one doesn't show that the real capture is slow."], "members": [{"member": "v_C–v_Si", "note": "It lies on the hexagonal site of Si and the quasi-cubic site of C. Its own record has further notes. HSE06's is over 2.5."}, {"member": "C_Si–v_Si", "note": "It lies on the hexagonal site of Si and the hexagonal site of Si. Its own record has further notes. HSE06's, DD-r²SCAN's, HISS's and r²SCAN's rest on an extended curve."}, {"member": "O_C–v_Si", "note": "It lies on the hexagonal site of C and the quasi-cubic site of Si. Its own record has further notes. HSE06's is over 2.5."}, {"member": "v_Si–O_i", "note": "It lies on the hexagonal site of Si. Its own record has further notes. HSE06's is 1.0 to 1.6, by where the extension begins. HISS's rests on an extended curve."}, {"member": "F_C–v_Si", "note": "It lies on the hexagonal site of Si and the quasi-cubic site of C. Its own record has further notes. HSE06's, DD-r²SCAN's and HISS's rest on an extended curve."}, {"member": "v_Si–F_i", "note": "It lies on the hexagonal site of Si. Its own record has further notes. HSE06's is over 2.5."}, {"member": "Mg_Si–v_Si", "note": "It lies on the quasi-cubic site of Si and the quasi-cubic site of Si. Its own record has further notes. HSE06's is over 2.5."}, {"member": "P_Si–v_Si", "note": "It lies on the hexagonal site of Si and the quasi-cubic site of Si. Its own record has further notes. HSE06's is over 2.5."}, {"member": "S_C–v_Si", "note": "It lies on the hexagonal site of Si and the quasi-cubic site of C. Its own record has further notes."}, {"member": "Cl_C–v_Si", "note": "It lies on the hexagonal site of C and the quasi-cubic site of Si. Its own record has further notes. HSE06's is 1.1 to 2.0, by where the extension begins. DD-r²SCAN's, HISS's and r²SCAN's rest on an extended curve. In HSE06 the range of the electron's barrier includes an extension from a point at which two orbitals seem to mix, which tends to be too high."}, {"member": "V_Si–v_Si", "note": "It lies on the hexagonal site of Si and the quasi-cubic site of Si. Its own record has further notes. HSE06's is over 2.5."}, {"member": "As_Si–v_Si", "note": "It lies on the hexagonal site of Si and the quasi-cubic site of Si. Its own record has further notes. HSE06's is over 2.5."}]}, {"quantity": "the classical barrier to capturing a hole, in eV, where the level is in the gap and the curves give one under 2.5", "methods_and_checks": ["DFT, in supercells of 120 to 224 sites, with the screened hybrid HSE06, r²SCAN with 1/ε∞ of exact exchange (DD-r²SCAN), the middle-range hybrid HISS and plain r²SCAN. Each has its own band edges and its own curves, along the line between the two charges' minima. A small v is a vacancy. These missed their lab check: half of 16 in HSE06 were 0.12 to 2.3 eV where the measured activation energy is under 0.09, so a high one doesn't show that the real capture is slow."], "members": [{"member": "v_C–v_Si", "note": "It lies on the hexagonal site of Si and the quasi-cubic site of C. Its own record has further notes."}, {"member": "C_Si–v_Si", "note": "It lies on the hexagonal site of Si and the hexagonal site of Si. Its own record has further notes.", "HSE06": 0.0, "DD-r²SCAN": 0.0, "HISS": 0.0, "r²SCAN": 0.07}, {"member": "O_C–v_Si", "note": "It lies on the hexagonal site of C and the quasi-cubic site of Si. Its own record has further notes."}, {"member": "v_Si–O_i", "note": "It lies on the hexagonal site of Si. Its own record has further notes. HSE06's, DD-r²SCAN's and HISS's rest on an extended curve. In HSE06 and DD-r²SCAN v_Si–O_i(+1) changes its electronic state on the way to the valence band, probably as its remaining electron hops to the carrier's atom.", "HSE06": 0.01, "DD-r²SCAN": 0.01, "HISS": 0.03, "r²SCAN": 0.0}, {"member": "F_C–v_Si", "note": "It lies on the hexagonal site of Si and the quasi-cubic site of C. Its own record has further notes."}, {"member": "v_Si–F_i", "note": "It lies on the hexagonal site of Si. Its own record has further notes. HSE06's rests on an extended curve.", "HSE06": 0.0, "DD-r²SCAN": 0.0, "HISS": 0.0, "r²SCAN": 0.04}, {"member": "Mg_Si–v_Si", "note": "It lies on the quasi-cubic site of Si and the quasi-cubic site of Si. Its own record has further notes. HISS's rests on an extended curve.", "HSE06": 0.0, "DD-r²SCAN": 0.03, "HISS": 0.01, "r²SCAN": 0.03}, {"member": "P_Si–v_Si", "note": "It lies on the hexagonal site of Si and the quasi-cubic site of Si. Its own record has further notes.", "r²SCAN": 0.03}, {"member": "S_C–v_Si", "note": "It lies on the hexagonal site of Si and the quasi-cubic site of C. Its own record has further notes."}, {"member": "Cl_C–v_Si", "note": "It lies on the hexagonal site of C and the quasi-cubic site of Si. Its own record has further notes. DD-r²SCAN's and HISS's rest on an extended curve."}, {"member": "V_Si–v_Si", "note": "It lies on the hexagonal site of Si and the quasi-cubic site of Si. Its own record has further notes.", "HSE06": 0.04, "DD-r²SCAN": 0.0, "HISS": 0.04}, {"member": "As_Si–v_Si", "note": "It lies on the hexagonal site of Si and the quasi-cubic site of Si. Its own record has further notes.", "r²SCAN": 0.02}]}]}